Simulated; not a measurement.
{"step": "BO* → B* + O*", "face": "Ir(211)", "about": "Part of a survey of atoms and small clusters of C, B, Si and P, some with N or O, which a precursor or co-reactant might leave in the thermal atomic layer deposition of Ir on itself. The slab was cut from the crystal at rev-vdW-DF2's lattice (a = 3.859 Å), and is 8.5 Å thick, with its lowest 50% of atoms held. It has (111) terraces three atoms wide, between (100) steps. In rev-vdW-DF2's tests of this slab with Cl, CO and an adatom, a finer k-mesh than the energies' moved an energy of adsorption by up to 0.008 eV (0.4%), a wider cell (where the site was the same) by 0.009 eV (0.5%), and more held layers by 0.02 eV (1.2%), where the percentages are of those energies' mean size.", "method": "Plane-wave PAW DFT in our DFT code. rev-vdW-DF2 made the structures and vibrations, from starts that learned potentials proposed, and r²SCAN+rVV10, optB88-vdW and RPBE are single points on those structures. optB88-vdW is close kin to rev-vdW-DF2, so their agreement shows little, and RPBE has no dispersion, so it binds large fragments too weakly. A star marks what is adsorbed. Each fragment is alone in its cell on a clean face, where a film that grows is crowded and rough. Energies are electronic, with no zero-point energy unless they say so. The slab is Ir72, with its lowest 36 atoms held, in a cell of 1.09 nm² by 22.5 Å, with a dipole correction. Its k-mesh is 2×2 shifted for structures and 3×3 shifted for energies, which are extrapolated from a Gaussian smearing of 0.2 eV. Each energy had a search for lower electronic states. rev-vdW-DF2's also tested for a magnet, and the other methods have spin only where it found one. Wavenumbers are with the slab held still, so by the reduced mass the stretch of a bond to one of its atoms is too low, by up to about half where that atom is much the lighter. Reactants and products are each at their lowest found, and apart, from runs that aren't among those timed here. Atoms count as bonded within 1.22 times the sum of their covalent radii plus 0.1 Å, and hollows of different stacking aren't told apart.", "search": "The learned potential PET-MAD began 18 scans and 40 guesses with the bonds half made, and refined the lowest, which it also tried at 24 other places. Another learned potential climbed from 32 copies of the lowest tops. DFT tried 2 of the lowest paths, and a lower one may exist. Moves between sites and conformers are taken to be faster than the step. One calculator jumped between all these structures, which is the likely cause of any warning on its trajectory's energy.", "known_errors": ["Against 15 barriers of small molecules on Ru, Rh, Ir and NiAl, derived from measurements (three are those of functionals that match molecular beams, one of them RPBE), the mean absolute error was 0.41 eV (46% of the mean size) in rev-vdW-DF2, 0.50 (55%) in r²SCAN+rVV10, 0.35 (39%) in optB88-vdW and 0.16 (18%) in RPBE. On average rev-vdW-DF2 put the 7 from the gas 0.56 eV (77%) too low, the 5 splittings on the surface 0.29 eV (31%) too low and the 3 recombinations 0.28 eV (22%) too high. In rev-vdW-DF2, 29 differences between them of over 0.2 eV (0.87 on average) were 58% off, and 86% had the right sign. So rev-vdW-DF2 missed our pass mark (0.2 eV and 25%, with differences under 50% off and 85% right in sign). RPBE met it. Trends between faces are barely tested. No measured case had a halogen, a precursor or a large ligand, or was on Mo or a silicide.", "No measured case had B, Si, P, a bare cluster or a C–C scission, and the error in an energy of formation grows with each atom.", "A random 162 steps were searched again on PET-MAD alone, about three times as hard and from another seed. In rev-vdW-DF2 its top was over 0.1 eV lower (about 14% of a typical barrier) in 24, and that much higher in 11. Only 10 of the lower ones were converged saddles that lead to the products, and those were at most 0.5 eV lower.", "As a test of the program alone, VASP made r²SCAN+rVV10 single points on the same structures for 1099 steps of smaller fragments without spin. Its barriers differed from our DFT code's by a mean 0.004 eV (0.6% of their mean size), and by at most 0.03."], "outcome": "The top is a saddle that was converged on DFT's forces, with a negative curvature along its mode. DFT relaxations from its two sides gave the structures before and after it. Those could stop at 0.05 eV/Å, so either may be a shelf and no true minimum.", "top_above_the_reactants_eV": {"rev-vdW-DF2": 1.53, "r²SCAN+rVV10": 1.54, "optB88-vdW": 1.54, "RPBE": 1.53, "range": "0.01 eV, 1% of their mean size (0.01 eV without RPBE)"}, "reaction_energy_eV": {"rev-vdW-DF2": 0.23, "r²SCAN+rVV10": 0.12, "optB88-vdW": 0.31, "RPBE": 0.14, "range": "0.19 eV, 95% of their mean size (0.19 eV without RPBE)", "signs": "agree"}, "rates": {"about": "By transition-state theory, at kT/h over the highest in free energy of the top and the two sides, with no tunnelling, diffusion or count of equivalent paths. Where two fragments meet, a constant is per site, and is to be multiplied by both coverages. The adsorbate's atoms vibrate harmonically on a rigid slab, with imaginary modes and those under 50 cm⁻¹ raised to that, which understates the entropy of what is loosely bound.", "°C": [200, 300, 400], "forward": {"rev-vdW-DF2_zero_point_change_to_the_top_eV": -0.02, "rev-vdW-DF2_prefactor_over_the_top_at_300_°C_per_s": "3.2e+12", "log10_rate_constant_per_s": {"rev-vdW-DF2": [-3.6, -0.8, 1.2], "r²SCAN+rVV10": [-3.7, -0.8, 1.1], "optB88-vdW": [-3.7, -0.9, 1.1], "RPBE": [-3.6, -0.8, 1.2], "range": [0.1, 0.1, 0.1], "range_without_RPBE": [0.1, 0.1, 0.1]}}, "backward": {"rev-vdW-DF2_zero_point_change_to_the_top_eV": -0.02, "rev-vdW-DF2_prefactor_over_the_top_at_300_°C_per_s": "4.4e+12", "log10_rate_constant_per_s": {"rev-vdW-DF2": [-1.1, 1.3, 3.0], "r²SCAN+rVV10": [-2.4, 0.3, 2.1], "optB88-vdW": [-0.4, 1.9, 3.5], "RPBE": [-2.1, 0.5, 2.3], "range": [2.0, 1.6, 1.4], "range_without_RPBE": [2.0, 1.6, 1.4]}}}, "in_rev-vdW-DF2": {"apart": {"BO*": "B to 3 Ir; O to 2 Ir", "B*": "B to 4 Ir", "O*": "O to 2 Ir"}, "along_the_path": {"before": {"eV_against_the_top_on_the_structures_mesh": -1.55, "parting_B1–O2_Å": 1.36, "bonded": "B to 3 Ir; O to 2 Ir"}, "top": {"eV_against_the_top_on_the_structures_mesh": 0.0, "parting_B1–O2_Å": 2.4, "bonded": "B to 3 Ir; O to 2 Ir"}, "after": {"eV_against_the_top_on_the_structures_mesh": -0.03, "parting_B1–O2_Å": 2.81, "bonded": "B to 3 Ir; O to 2 Ir"}}, "at_the_top": {"bonds_to_the_slab_Å": {"B1–Ir(s)": [2.03, 2.03, 2.03], "O2–Ir(s)": [1.95, 1.95]}, "bader_charge_e": -0.35, "bader_charges_e": {"B1": 0.44, "O2": -0.79}, "work_function_eV": {"clean": 5.53, "with_it": 5.65}, "d_band_centre_of_the_bonded_atoms_when_clean_eV": -2.1, "largest_move_of_a_slab_atom_Å": 0.15, "wavenumbers_cm-1": "147i 404 414 459 496 586", "structure_Å": "B1 0.00 0.00 0.09; O2 -1.33 -1.62 1.26; Ir(s) -1.34 0.62 -1.30; Ir(s) 0.87 -1.19 -1.30; Ir(s) 1.21 1.48 -0.58; Ir(s) -2.81 -1.13 0.11; Ir(s) -0.55 -2.98 0.11"}}, "run_times": ["a search for a fragment's poses with the learned potential PET-MAD (74 atoms): 94 s on 16 vCPUs (AMD EPYC).", "a search for a step's saddles with the learned potential PET-MAD (74 atoms): 1,015 s on 16 vCPUs (Intel Xeon).", "rev-vdW-DF2 search for a saddle and its ends in our DFT code, with the learned potential PET-MAD choosing the steps (74 atoms): 1,875 s on 16 vCPUs (Intel Xeon).", "rev-vdW-DF2 relaxation of a slab in our DFT code (72 atoms): 37 s on 16 vCPUs (AMD EPYC).", "rev-vdW-DF2 single point on a slab in our DFT code, with a search for lower electronic states, 3 runs (72 to 74 atoms): 26 to 355 s each on 16 vCPUs (AMD EPYC, Intel Xeon).", "r²SCAN+rVV10 single point on a slab in our DFT code, with a search for lower electronic states, 2 runs (72 to 74 atoms): 165 to 283 s each on 16 vCPUs (AMD EPYC, Intel Xeon).", "optB88-vdW single point on a slab in our DFT code, with a search for lower electronic states, 2 runs (72 to 74 atoms): 40 to 56 s each on 16 vCPUs (AMD EPYC).", "RPBE single point on a slab in our DFT code, with a search for lower electronic states, 2 runs (72 to 74 atoms): 47 to 84 s each on 16 vCPUs (AMD EPYC, Intel Xeon).", "searches for saddles and their ends with a learned potential, and not DFT (74 atoms): 12 s on one shared H100.", "rev-vdW-DF2 force constants of an adsorbate by finite differences in our DFT code (74 atoms): 185 s on 16 vCPUs (AMD EPYC)."]}